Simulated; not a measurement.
{"material": "amorphous SiO₂/largely crystalline HfO₂ with an oxide layer of 75% Tb and 25% Mg", "family": "dipole layers between amorphous silica and largely crystalline hafnia", "design": {"dopant": "Tb", "codopant": "Mg", "share": 25}, "added_cations_1e14_per_cm2": {"Mg": 1.81, "Tb": 5.44}, "method": "Learned potentials made this structure. NEP89 quenched the two films, and PET-MAD relaxed them, and then, with every mass set to 25 u, melted the middle of the stack at 5000 K, held it at 3200 K for 4.5 ps, cooled it to 1400 K in 9 ps and then to 100 K, and relaxed it. r²SCAN in our DFT code at 500 eV (PAW, Γ point, dipole correction) then relaxed it for up to 12 steps, towards 0.12 eV/Å. Atoms tagged 0 stayed where the potentials put them, and those tagged 2 moved as one body. The undoped stacks' and crystalline oxides' values were calculated beforehand in our DFT code, with the same PAW files. A threshold shift is the vacuum step of a blank, which is the same stack with a layer of HfO₂, less this stack's. The learned potential is poor for open 4f shells, so it melted Y in place of Tb, and only the DFT relaxation tells the two apart. There Tb is trivalent, with its 4f electrons held in the core, so their levels are left out of the gap.", "check_against_measurements": "This method missed its check: for six elements, differences between mean shifts were 0.32 V off, where 0.25 was allowed and predicting no change gives 0.44. That supports a large change's direction, and not its size. The other quantities are unchecked. No measured shift was compared for Tb.", "limits": "There is no silicon channel, gate metal or fixed charge, and the layer was put at the interface by hand. The potentials have no explicit long-range electrostatics. PET-MAD's energies favour large dipoles more than r²SCAN's do, so it probably exaggerates differences between layers. The slab's free faces can set its gap. The melt's height is fixed by an assumed volume for each oxide, which the added thickness mostly repeats.", "note": "This is one small glass. Its step scatters from glass to glass by 0.6 to 1.2 V, depending on the layer, so only the mean of many is a prediction. A state's shares are as our DFT code divides it among the atoms, and another division would give other shares.", "caution": "Some of these results are doubtful; see the notes after them.", "zero_of_the_shifts": "The blank only adds HfO₂ to HfO₂, which should shift nothing, yet its vacuum step lies 0.26 ± 0.05 V from that of the stack with no layer, for an unknown cause. So the zero of these shifts is unsure by about that much, and those from the blank were mostly more negative than the measured ones.", "threshold_shift_of_all_cells_V": {"mean": -0.389, "standard_error": 0.071, "cells": 128, "mean_from_the_stack_with_no_layer": -0.124}, "r2SCAN": {"vacuum_step_hafnia_less_silica_eV": -1.13, "slab_gap_eV": 4.372, "highest_filled_state_shares": {"O": 0.95, "Si": 0.02, "Hf": 0.0, "Tb": 0.02, "Mg": 0.0}, "lowest_empty_state_shares": {"O": 0.41, "Si": 0.0, "Hf": 0.58, "Tb": 0.01, "Mg": 0.0}, "threshold_shift_V": -0.454, "largest_force_left_eV_per_angstrom": 0.098, "dopants": {"Mg": {"effective_coordination_number": 4.64, "oxygen_bond_angstrom": 2.038, "share_of_its_oxygens_on_Si": 0.78, "share_of_its_oxygens_on_Hf": 0.33}, "Tb": {"effective_coordination_number": 5.12, "oxygen_bond_angstrom": 2.26, "share_of_its_oxygens_on_Si": 0.54, "share_of_its_oxygens_on_Hf": 0.54}}, "Si_O_Si_bridges": 40, "oxygens_on_one_Si": 16, "O_O_bonds": 0}, "structure_from_the_learned_potentials": {"cell_angstrom": [10.5, 10.5, 29.0], "elements": "O O Si O O O O Si O O O Si O O O Si O Si Si O O O O O O O Si O Si Si O O O Si O O Si O Si O Si O O O O Si O O Si O Si O O O O Si O O Si O O Si Si O O Si Si O Si Si O O O Hf O Hf O Hf Hf Hf Hf Hf O O O O O Hf O O O O O O O Hf O Hf O Hf O Hf O O Hf O Hf O Hf O O O Hf O O O O Hf O O O O O Hf O Hf Hf O O O Hf O Hf O O O O Hf O Hf O O O O O O Tb Tb O O Tb Tb O O O O O Tb O Mg Mg O Tb", "tags": "0111011001111001111101001101100101010000011001100000110001111011000011011112221212222212111212112221222111221211112221221212112112111111222221211111111111111111111", "positions_angstrom": [[8.967, 6.445, 8.406], [2.123, 7.656, 14.429], [9.64, 0.076, 16.642], [4.736, 6.829, 9.934], [9.405, 0.626, 8.292], [0.415, 6.306, 12.74], [9.506, 4.995, 10.702], [9.169, 3.607, 6.537], [5.308, 5.463, 5.578], [9.102, 2.108, 11.778], [6.954, 8.28, 13.328], [7.216, 7.183, 12.095], [3.646, 8.007, 11.985], [7.286, 8.563, 8.17], [1.901, 3.538, 7.819], [0.581, 7.365, 14.014], [0.352, 1.472, 13.978], [2.058, 4.384, 9.151], [9.727, 10.26, 9.613], [2.899, 9.518, 9.976], [4.008, 9.13, 7.659], [3.676, 4.628, 9.265], [6.119, 5.39, 8.011], [0.86, 5.498, 9.079], [4.596, 0.018, 11.665], [10.269, 8.748, 13.771], [3.455, 10.267, 8.654], [8.33, 6.232, 12.734], [3.252, 9.561, 11.576], [6.698, 5.622, 6.459], [3.082, 10.198, 5.497], [0.523, 0.34, 10.267], [2.336, 0.606, 7.83], [6.088, 8.076, 14.841], [7.866, 4.524, 6.112], [9.772, 1.359, 17.641], [9.377, 0.523, 6.665], [7.292, 7.122, 6.103], [1.704, 3.716, 6.216], [3.676, 7.601, 5.363], [1.979, 0.696, 6.235], [2.116, 10.244, 12.476], [5.826, 6.379, 12.114], [3.804, 6.419, 7.543], [4.608, 0.813, 9.177], [3.125, 3.718, 11.678], [6.565, 1.628, 10.874], [8.884, 2.026, 6.213], [8.414, 7.812, 9.08], [9.402, 3.874, 8.122], [4.685, 5.792, 8.734], [0.396, 0.261, 6.088], [8.418, 10.323, 10.584], [1.868, 3.554, 10.561], [2.661, 4.949, 5.653], [9.754, 5.168, 9.027], [0.123, 4.007, 5.855], [0.494, 9.841, 16.208], [7.919, 1.015, 11.549], [3.534, 5.279, 11.88], [7.707, 7.579, 10.582], [7.172, 8.71, 6.536], [9.633, 5.349, 12.337], [4.238, 2.644, 11.216], [8.358, 9.813, 6.167], [4.127, 9.036, 6.042], [3.829, 6.07, 5.96], [2.122, 2.226, 5.66], [4.366, 6.649, 11.51], [5.005, 1.27, 10.716], [5.762, 9.239, 5.87], [9.764, 8.682, 9.204], [8.926, 6.719, 17.614], [7.222, 3.126, 17.89], [4.016, 1.608, 19.717], [3.957, 9.33, 22.102], [0.456, 5.448, 23.582], [2.204, 1.493, 23.206], [4.035, 8.266, 18.481], [7.452, 4.086, 22.112], [5.723, 5.692, 19.533], [2.205, 6.745, 23.21], [9.195, 5.496, 21.631], [7.457, 7.893, 23.637], [9.193, 0.245, 21.619], [0.455, 7.891, 23.633], [3.965, 9.584, 20.038], [0.455, 4.082, 22.108], [7.487, 9.6, 19.911], [2.836, 9.778, 17.788], [7.375, 4.326, 19.877], [5.708, 8.215, 21.821], [9.165, 4.122, 18.051], [2.204, 5.495, 21.627], [0.428, 6.806, 19.312], [1.891, 2.737, 14.925], [7.452, 2.64, 23.635], [7.454, 9.332, 22.102], [9.201, 2.969, 21.818], [9.153, 5.66, 19.454], [9.204, 8.215, 21.818], [0.454, 9.33, 22.104], [7.449, 0.198, 23.577], [0.415, 4.355, 19.969], [7.383, 8.158, 18.013], [9.06, 9.505, 17.818], [9.2, 1.495, 23.205], [5.703, 2.969, 21.821], [2.23, 0.434, 19.45], [5.706, 5.497, 21.629], [5.452, 1.811, 17.613], [7.352, 8.216, 15.887], [0.538, 3.049, 18.254], [8.6, 0.345, 15.486], [3.956, 0.196, 23.575], [2.206, 2.966, 21.816], [0.455, 2.639, 23.628], [9.334, 0.33, 19.523], [5.702, 0.246, 21.617], [3.955, 7.89, 23.633], [7.542, 1.574, 19.211], [2.205, 8.216, 21.818], [5.609, 7.064, 17.934], [5.706, 6.744, 23.215], [5.597, 4.346, 17.961], [3.886, 3.127, 18.341], [5.703, 1.491, 23.205], [0.514, 9.633, 19.846], [3.994, 4.317, 19.986], [0.447, 0.198, 23.575], [5.802, 0.487, 19.481], [0.485, 1.651, 19.767], [2.138, 5.775, 19.533], [7.457, 6.875, 19.664], [2.186, 4.364, 18.137], [2.726, 0.995, 15.135], [7.452, 5.449, 23.593], [9.204, 6.746, 23.214], [3.952, 2.638, 23.635], [3.955, 4.082, 22.109], [2.202, 0.243, 21.622], [2.585, 7.034, 17.591], [3.955, 5.448, 23.584], [3.903, 6.835, 19.885], [9.581, 4.22, 13.523], [5.318, 6.679, 14.929], [4.297, 0.277, 16.332], [9.266, 4.965, 15.879], [2.316, 3.156, 12.955], [0.372, 3.437, 16.131], [8.779, 2.153, 14.134], [3.366, 6.187, 15.552], [7.762, 3.289, 15.963], [3.215, 4.04, 15.608], [2.271, 1.878, 17.878], [7.682, 0.511, 13.067], [5.082, 9.311, 15.069], [0.805, 1.655, 11.825], [0.062, 6.659, 15.437], [8.432, 9.443, 14.085], [1.325, 10.121, 14.319], [5.666, 9.606, 17.992], [0.454, 7.913, 17.349]]}, "structure_after_r2SCAN": {"cell_angstrom": [10.5, 10.5, 29.0], "elements": "O O Si O O O O Si O O O Si O O O Si O Si Si O O O O O O O Si O Si Si O O O Si O O Si O Si O Si O O O O Si O O Si O Si O O O O Si O O Si O O Si Si O O Si Si O Si Si O O O Hf O Hf O Hf Hf Hf Hf Hf O O O O O Hf O O O O O O O Hf O Hf O Hf O Hf O O Hf O Hf O Hf O O O Hf O O O O Hf O O O O O Hf O Hf Hf O O O Hf O Hf O O O O Hf O Hf O O O O O O Tb Tb O O Tb Tb O O O O O Tb O Mg Mg O Tb", "tags": "0111011001111001111101001101100101010000011001100000110001111011000011011112221212222212111212112221222111221211112221221212112112111111222221211111111111111111111", "positions_angstrom": [[8.967, 6.445, 8.406], [2.334, 7.474, 14.186], [9.832, 0.084, 16.407], [4.764, 6.849, 9.909], [9.405, 0.626, 8.292], [0.513, 6.287, 12.545], [9.487, 4.951, 10.656], [9.169, 3.607, 6.537], [5.308, 5.463, 5.578], [9.181, 2.056, 11.687], [7.006, 8.242, 13.194], [7.288, 7.105, 12.04], [3.846, 8.05, 11.985], [7.286, 8.563, 8.17], [1.901, 3.538, 7.819], [0.762, 7.328, 13.816], [0.507, 1.47, 13.916], [2.058, 4.391, 9.149], [9.764, 10.231, 9.583], [2.968, 9.479, 9.968], [4.008, 9.13, 7.659], [3.673, 4.639, 9.272], [6.119, 5.39, 8.011], [0.86, 5.498, 9.079], [4.691, 0.056, 11.648], [10.448, 8.72, 13.597], [3.455, 10.267, 8.654], [8.432, 6.212, 12.715], [3.378, 9.566, 11.543], [6.698, 5.622, 6.459], [3.082, 10.198, 5.497], [0.572, 0.284, 10.232], [2.336, 0.606, 7.83], [6.217, 7.956, 14.712], [7.866, 4.524, 6.112], [9.938, 1.409, 17.344], [9.377, 0.523, 6.665], [7.292, 7.122, 6.103], [1.704, 3.716, 6.216], [3.676, 7.601, 5.363], [1.979, 0.696, 6.235], [2.205, 10.251, 12.371], [5.927, 6.256, 12.027], [3.804, 6.419, 7.543], [4.608, 0.813, 9.177], [3.209, 3.754, 11.661], [6.633, 1.647, 10.776], [8.884, 2.026, 6.213], [8.414, 7.812, 9.08], [9.402, 3.874, 8.122], [4.685, 5.792, 8.734], [0.396, 0.261, 6.088], [8.456, 10.273, 10.557], [1.912, 3.57, 10.581], [2.661, 4.949, 5.653], [9.754, 5.168, 9.027], [0.123, 4.007, 5.855], [0.706, 9.88, 16.008], [7.96, 0.999, 11.472], [3.587, 5.321, 11.871], [7.748, 7.547, 10.556], [7.172, 8.71, 6.536], [9.72, 5.329, 12.25], [4.309, 2.677, 11.17], [8.358, 9.813, 6.167], [4.127, 9.036, 6.042], [3.829, 6.07, 5.96], [2.122, 2.226, 5.66], [4.466, 6.657, 11.492], [5.066, 1.297, 10.677], [5.762, 9.239, 5.87], [9.782, 8.662, 9.162], [9.162, 6.762, 17.392], [7.44, 3.119, 17.669], [4.198, 1.604, 19.293], [4.189, 9.305, 21.782], [0.688, 5.424, 23.262], [2.436, 1.468, 22.886], [4.27, 8.274, 18.173], [7.685, 4.061, 21.792], [5.93, 5.683, 19.231], [2.438, 6.72, 22.89], [9.428, 5.471, 21.311], [7.69, 7.869, 23.317], [9.425, 0.22, 21.299], [0.687, 7.866, 23.313], [4.196, 9.587, 19.724], [0.687, 4.058, 21.788], [7.706, 9.568, 19.61], [3.072, 9.788, 17.48], [7.589, 4.306, 19.58], [5.94, 8.19, 21.502], [9.381, 4.143, 17.791], [2.436, 5.47, 21.307], [0.667, 6.8, 19.084], [2.127, 2.596, 14.896], [7.685, 2.616, 23.315], [7.687, 9.307, 21.782], [9.434, 2.944, 21.499], [9.388, 5.674, 19.184], [9.436, 8.19, 21.498], [0.686, 9.306, 21.784], [7.682, 0.174, 23.257], [0.643, 4.346, 19.68], [7.609, 8.166, 17.818], [9.265, 9.521, 17.569], [9.433, 1.47, 22.885], [5.936, 2.944, 21.501], [2.454, 0.446, 19.105], [5.939, 5.473, 21.309], [5.751, 1.82, 17.346], [7.525, 8.166, 15.671], [0.738, 3.084, 17.982], [8.75, 0.27, 15.28], [4.189, 0.171, 23.255], [2.439, 2.941, 21.496], [0.688, 2.614, 23.308], [9.555, 0.346, 19.239], [5.934, 0.221, 21.297], [4.188, 7.865, 23.313], [7.777, 1.564, 18.993], [2.438, 8.191, 21.498], [5.852, 7.078, 17.679], [5.939, 6.72, 22.895], [5.84, 4.376, 17.642], [4.09, 3.184, 17.875], [5.935, 1.467, 22.885], [0.746, 9.614, 19.497], [4.204, 4.313, 19.626], [0.679, 0.173, 23.255], [6.003, 0.505, 19.178], [0.714, 1.643, 19.46], [2.389, 5.783, 19.251], [7.676, 6.854, 19.424], [2.37, 4.41, 17.831], [2.934, 0.842, 14.851], [7.684, 5.424, 23.273], [9.436, 6.721, 22.894], [4.184, 2.613, 23.315], [4.187, 4.057, 21.789], [2.434, 0.218, 21.302], [2.818, 7.022, 17.317], [4.187, 5.423, 23.264], [4.137, 6.857, 19.597], [9.721, 4.185, 13.392], [5.486, 6.53, 14.782], [4.571, 0.287, 16.044], [9.43, 4.999, 15.656], [2.48, 3.217, 12.991], [0.612, 3.538, 15.903], [8.887, 2.132, 14.022], [3.53, 6.011, 15.378], [7.94, 3.293, 15.745], [3.644, 3.712, 15.685], [2.422, 1.893, 17.471], [7.698, 0.501, 12.983], [5.137, 9.113, 14.943], [0.906, 1.664, 11.749], [0.242, 6.686, 15.249], [8.55, 9.367, 13.92], [1.46, 10.101, 14.167], [5.901, 9.622, 17.708], [0.68, 7.945, 17.152]]}, "notes_on_the_results": {"known_limit": "Where our DFT code holds a lanthanide's 4f shell in the core, it uses pslibrary's PAW files with an added f projector. That projector was set by agreement with VASP, so a repeat in VASP isn't wholly independent. "}, "run_times": ["melt and quench of 2 cells with the learned potential PET-MAD, 64 runs (163 atoms): 2,876 to 5,284 s each on 4 vCPUs (AMD EPYC, Intel Xeon).", "r²SCAN relaxation in our DFT code, 128 runs (163 atoms): 132 to 1,214 s each on 16 vCPUs (AMD EPYC, Intel Xeon).", "HSE06 single point in our DFT code, 4 runs (163 atoms): 536 to 1,090 s each on 16 vCPUs (AMD EPYC, Intel Xeon)."]}